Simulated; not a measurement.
{"formula": "MgFe2O(PO4)2", "space_group": "Pnma", "property": "electric field gradients and quadrupole couplings", "method": {"name": "r²SCAN+U (U = 2.5 eV on Fe)", "program": "dft", "known_error": "In our tests on 74 crystals, none a known magnet or with a U, 83 quadrupole couplings lay typically 10% from the measured ones, but small ones can be far off, and in four salts with nearly degenerate d orbitals Fe's Mössbauer splittings were mostly 1.6 to 3 times too large."}, "notes": ["The gradients are for atoms at rest. Vzz is the tensor's principal value of largest size. A coupling is the size of eQVzz/h, for the isotope's tabulated quadrupole moment Q (Stone, IAEA, INDC(NDS)-0833, 2021). A site's number counts its element's sites in the structure's order.", "The gradients are those of the magnetic state, whose order, uneven filling of the orbitals or slight distortion can give a site a gradient or an asymmetry that the structure's symmetry forbids. Where it makes a site's atoms differ, the largest is given. An NQR line leaves out the hyperfine field of that order, which would split it.", "The remaining notes are on the crystal's structure and ground state.", "A non-collinear magnetic order, of which none was calculated, may be lower.", "In our tests on oxides, the gap in r²SCAN with a U missed measured ones by 0.5 eV on average, and was about as often too wide as too narrow.", "r²SCAN+U can choose the wrong magnetic order, or give one to a crystal that really has none."], "caution": "Some of these results are doubtful; see the notes after them.", "values": {"sites": {"Mg": {"Vzz_1e21_V_per_m2": 0.45, "asymmetry": 0.18, "Vzz_axis": "at 48° to its shortest bond (to O)", "isotope": "25Mg", "quadrupole_coupling_size_MHz": 2.14, "highest_NQR_line_MHz": 0.638}, "Fe1": {"Vzz_1e21_V_per_m2": -7.88, "asymmetry": 0.42}, "Fe2": {"Vzz_1e21_V_per_m2": -2.67, "asymmetry": 0.24}, "P1": {"Vzz_1e21_V_per_m2": -1.23, "asymmetry": 0.97}, "P2": {"Vzz_1e21_V_per_m2": -2.01, "asymmetry": 0.67}, "O1": {"Vzz_1e21_V_per_m2": 9.99, "asymmetry": 0.1, "isotope": "17O", "quadrupole_coupling_size_MHz": 6.18, "highest_NQR_line_MHz": 1.85}, "O2": {"Vzz_1e21_V_per_m2": -5.37, "asymmetry": 0.13, "isotope": "17O", "quadrupole_coupling_size_MHz": 3.32, "highest_NQR_line_MHz": 0.993}, "O3": {"Vzz_1e21_V_per_m2": 8.19, "asymmetry": 0.94, "isotope": "17O", "quadrupole_coupling_size_MHz": 5.07, "highest_NQR_line_MHz": 1.35}, "O4": {"Vzz_1e21_V_per_m2": 8.91, "asymmetry": 0.7, "isotope": "17O", "quadrupole_coupling_size_MHz": 5.52, "highest_NQR_line_MHz": 1.53}, "O5": {"Vzz_1e21_V_per_m2": -8.3, "asymmetry": 0.99, "isotope": "17O", "quadrupole_coupling_size_MHz": 5.14, "highest_NQR_line_MHz": 1.36}, "O6": {"Vzz_1e21_V_per_m2": 8.9, "asymmetry": 0.75, "isotope": "17O", "quadrupole_coupling_size_MHz": 5.51, "highest_NQR_line_MHz": 1.52}, "O7": {"Vzz_1e21_V_per_m2": 7.82, "asymmetry": 0.77, "isotope": "17O", "quadrupole_coupling_size_MHz": 4.84, "highest_NQR_line_MHz": 1.33}}}, "structure": {"cell": {"a": 14.08, "b": 6.247, "c": 7.242}, "sites": [["Mg", "4c", 0.2234, 0.25, 0.0729], ["Fe", "4a", 0, 0, 0], ["Fe", "4c", 0.1187, 0.25, 0.6408], ["P", "4c", 0.3066, 0.25, 0.6159], ["P", "4c", 0.4239, 0.25, 0.1319], ["O", "4c", 0.0004, 0.25, 0.5119], ["O", "4c", 0.0537, 0.25, 0.8708], ["O", "4c", 0.2353, 0.25, 0.4559], ["O", "4c", 0.2468, 0.25, 0.7953], ["O", "4c", 0.4718, 0.25, 0.3248], ["O", "8d", 0.1342, 0.5398, 0.1098], ["O", "8d", 0.145, 0.5615, 0.618]], "relaxed_in": "r²SCAN+U (U = 2.5 eV on Fe)", "starting_structure": "a calculated one from the Materials Project"}, "ground_state": {"method": "r²SCAN+U", "program": "dft", "energy_above_hull_meV_per_atom": 41, "magnetic_order": "ferrimagnetic"}, "notes_on_the_results": {"notes": ["Where the asymmetry is near 1, Vzz's sign and axis say little."]}, "run_times": {"this_property": ["r²SCAN+U single point with electric field gradients (56 atoms, 64 k-points, spin-polarised): 67 s on 16 vCPUs (AMD EPYC)."]}}